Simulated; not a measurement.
{"formula": "Hf2C", "space_group": "R-3m", "property": "relaxed structure and formation energy", "method": {"name": "r²SCAN", "program": "dft", "known_error": "On alloys and other crystals with few anions or none in our tests, it missed measured formation enthalpies by 0.05 eV per atom and volumes by 1.5% on average. Its competing phases and elements may have used any of our builds. Put on one zero, their energies agreed within 0.13 meV per atom in nine of ten, but about one magnetic run in fifty ended in another state."}, "notes": ["A learned potential took the relaxation's first steps, and DFT finished it. No distortion of lower symmetry was looked for, except any that an order of spins or orbitals brings, so the crystal may be unstable against one.", "The values with spin–orbit coupling rest on a further run, with no atom moved. All the others leave it out.", "The hull is built from a list of measured and predicted phases of these elements, in the same method. Most of those were relaxed by a learned potential and then loosely by DFT, which in a few left the potential's cell as it was.", "In our tests the cohesive energies of 22 transition metals missed by 0.4 eV per atom on average, and a compound carries its elements' errors in proportion.", "The states at the Fermi level are averaged over about 0.1 eV.", "The formation energy is relative to hcp Hf and graphite."], "structure": {"cell": {"a": 3.287, "c": 15.724}, "sites": [["Hf", "6c", 0, 0, 0.2546], ["C", "3a", 0, 0, 0]], "relaxed_in": "r²SCAN", "before_relaxation": {"source": "a calculated one from the Open Quantum Materials Database", "space_group": "R-3m", "cell": {"a": 3.285, "c": 15.745}, "sites": [["Hf", "6c", 0, 0, 0.2542], ["C", "3a", 0, 0, 0]]}}, "values": {"formation_energy_eV_per_atom": -0.736, "energy_above_hull_meV_per_atom": 38, "cohesive_energy_eV_per_atom": 7.52, "band_gap_eV": 0.0, "states_at_fermi_level_per_eV_per_atom": 0.65, "unenhanced_sommerfeld_coefficient_mJ_per_K2_per_mol_of_atoms": 1.53, "density_g_per_cm3": 12.5, "volume_Å3_per_atom": 16.34, "magnetic_order": "none", "formation_energy_with_spin_orbit_eV_per_atom": -0.738, "band_gap_with_spin_orbit_eV": 0.0, "states_at_fermi_level_with_spin_orbit_per_eV_per_atom": 0.66, "dimensions_of_bonding": 3, "is_polar": false, "nearest_neighbours_Å": {"Hf–C": 2.27}, "neighbours": {"Hf": "3 C at 2.27 Å and 12 Hf (3 at 3.12, 6 at 3.29 and 3 at 3.35 Å)", "C": "6 Hf at 2.27 Å [CHf₆ octahedron]"}, "lowest_mixture_of_other_formulas": [{"formula": "Hf3C2", "space_group": "Fddd", "share_of_atoms": 0.833, "formation_energy_eV_per_atom": -0.929, "structure_is_from": "Alexandria"}, {"formula": "Hf", "share_of_atoms": 0.167}], "energy_above_that_mixture_meV_per_atom": 38}, "notes_on_the_results": {"notes": ["Through its 3 C, Hf shares edges with 3 Hf, and corners with 9 Hf (Hf–C–Hf 93 to 180°).", "Another structure of this formula, one built by analogy with a form of Ti₂C, in space group Fd-3m, lies 30 meV per atom below the crystal. That structure has a formation energy of −0.766 eV per atom and 16.5 Å³ per atom, and is listed with 12 atoms in its primitive cell. On its own mesh of k-points, that structure's gap is zero in r²SCAN.", "The relaxed crystal is itself among the listed phases, one built by analogy with a form of Ti₂C.", "No lower state came from starting with parallel spins."]}, "run_times": {"relaxation_and_ground_state": ["The learned potential PET-MAD, first guess at the structure, which DFT may not use (3 atoms): 13 s on 4 vCPUs (AMD EPYC).", "r²SCAN single point, 4 runs (3 atoms): from 6 s (196 k-points, spin-polarised) to 8 s (864 k-points, spin-polarised, light settings) on 4 vCPUs (AMD EPYC), summing to 27 s.", "r²SCAN relaxation (3 atoms, 864 k-points, 6 steps): 10 s on 4 vCPUs (AMD EPYC).", "r²SCAN relaxation (3 atoms, 5,324 k-points, 5 steps): 13 s on 16 vCPUs (AMD EPYC).", "r²SCAN single point with band energies (3 atoms, 864 k-points, bands at 396 k-points): 10 s on 4 vCPUs (AMD EPYC).", "r²SCAN single point with density of states (3 atoms, 2,916 k-points): 13 s on 4 vCPUs (AMD EPYC).", "r²SCAN+SOC single point with density of states (3 atoms, 2,916 k-points): 15 s on 16 vCPUs (AMD EPYC).", "Together these used 12 vCPU-minutes."]}}